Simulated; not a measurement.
{"formula": "YbNi4As2", "space_group": "P4_2/mnm", "property": "plasma frequency and Fermi velocity", "method": {"name": "r²SCAN", "program": "The DFT code and BoltzTraP2 26.3.1", "known_error": "In our tests on 28 metals, its plasma frequencies missed the measured ones by 13% in the median and were mostly too high, most of all in the magnets Fe and FeSn, at 1.7 and 2.6 times the measured."}, "notes": ["BoltzTraP2 interpolated the bands from 700 irreducible k-points. The sums over the Fermi surface are at 300 K, without spin–orbit coupling. The plasma frequency is Drude's, unscreened. All electrons are taken to have one mean free path λ, which isn't calculated. Correlations that make electrons heavier are left out.", "The remaining notes are on the crystal's structure and ground state.", "r²SCAN binds trivalent Yb too weakly, by about 0.6 eV for each Yb atom beyond its usual error, and divalent YbCl₂ by 0.4, in our tests against measurement. It also puts Yb's filled 4f levels too high, which narrows the gap of a compound of divalent Yb or closes it."], "caution": "The crystal's structure or ground state is in some doubt; see the notes after the results.", "values": {"plasma_frequency_eV": 3.0, "rms_fermi_velocity_1e5_m_per_s": 2.31, "resistivity_times_mean_free_path_1e-16_ohm_m2": 14.1, "lowest_plasma_frequency_eV": 2.8, "highest_plasma_frequency_eV": 3.35, "resistivity_times_mean_free_path_along_best_axis_1e-16_ohm_m2": 12.1, "resistivity_times_mean_free_path_along_worst_axis_1e-16_ohm_m2": 15.4}, "structure": {"cell": {"a": 7.212, "c": 3.699}, "sites": [["Yb", "2a", 0, 0, 0], ["Ni", "8i", 0.1549, 0.5859, 0], ["As", "4f", 0.2806, 0.2806, 0]], "relaxed_in": "r²SCAN", "starting_structure": "a calculated one from the Materials Project"}, "ground_state": {"method": "r²SCAN", "program": "dft", "energy_above_hull_meV_per_atom": 1, "magnetic_order": "none"}, "notes_on_the_results": {"notes": ["The plasma frequency is 2.80 eV in the ab plane and 3.35 along c, with a root mean square of 3.00. On their own k-mesh, these sums have 0.89 states per eV and atom at the Fermi level.", "The resistivity times λ is 15.4 × 10⁻¹⁶ Ω m² in the ab plane and 12.1 along c, with a harmonic mean of 14.1.", "The remaining notes are on the crystal's structure and ground state.", "Spin–orbit coupling takes the ground state's density of states at the Fermi level from 0.89 to 1.15 per eV per atom. So large a change may come from a sharp peak, and is then unreliable."]}, "run_times": {"this_property": ["r²SCAN single point with band energies (14 atoms, 224 k-points, bands at 54 k-points): 22 s on 4 vCPUs (AMD EPYC).", "r²SCAN single point with band energies, 6 runs (14 atoms, 224 k-points): from 16 s (bands at 120 k-points) to 36 s (bands at 700 k-points) on 16 vCPUs (AMD EPYC), summing to 2.5 min.", "BoltzTraP2, band interpolation and Boltzmann transport, 4 runs (14 atoms, 22 bands): from 6 s (120 irreducible k-points) to 14 s (700 irreducible k-points) on 4 vCPUs (Intel Xeon), summing to 34 s.", "Together these used 44 vCPU-minutes."]}}